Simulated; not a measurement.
{"formula": "ScAu2", "space_group": "I4/mmm", "property": "a structure, formation energy and energy above competing phases from up to four learned potentials", "method": {"name": "a look by learned potentials, starting from the crystal as relaxed in r²SCAN", "program": "UPET 0.3.1; MACE 0.3.16; ASE 3.30", "run_in": "the learned potential PET-MAD", "as_run": ["Learned potentials relaxed the crystal again, with its symmetry kept, so the structure and all values here come from their relaxations and not from DFT's. They give no moments and no gap. This is PET-MAD's structure."], "in_general": "Up to four learned potentials, and not DFT, relax the crystal, its elements and its likeliest competing phases: PET-MAD 1.6 and PET-OMATPES, which learned r²SCAN, and PET-OMat and MACE-MPA-0, which learned PBE. The first that suits it gives the values. None has dispersion or tells magnetic orders apart. For nine in ten dense, nonmagnetic crystals, volume was within 1% of r²SCAN's, and energy above competing phases within 25 meV per atom. ASE relaxes each structure, and our own scripts compare their energies. A gas is taken as a solid, with a fixed correction to r²SCAN's gas in the potentials that learned that functional."}, "notes": ["potential | learned from | space group | volume (Å³ per atom) | formation energy (eV per atom) | height above the lowest mixture (meV per atom)", "Fixed settings of the potentials' relaxations of a crystal and its competing phases, unless a run says otherwise: BFGS moves the atoms and the cell together, in steps of up to 0.15 Å, until the forces are under 0.003 eV/Å or ten energies in a row lie within 0.04 meV per atom. It stops after 300 steps, or fewer in a cell of over 20 atoms, and has then settled only if its energy moved by under 2 meV per atom in the last fifth of those steps."], "structure": {"cell": {"a": 3.542, "c": 8.757}, "sites": [["Sc", "2a", 0, 0, 0], ["Au", "4e", 0, 0, 0.3368]], "relaxed_in": "r²SCAN", "starting_structure": "a calculated one from the Materials Project"}, "values": {"volume_in_a_learned_potential_at_its_own_relaxed_structure_in_Å³_per_atom": 18.42, "formation_energy_in_a_learned_potential_at_its_own_relaxed_structures_in_eV_per_atom": -0.863, "energy_above_competing_phases_in_a_learned_potential_at_its_own_relaxed_structures_in_meV_per_atom": -85}, "notes_on_the_results": {"notes": ["Learned potentials relaxed the crystal again, with its symmetry kept, so the structure and all values here come from their relaxations and not from DFT's. They give no moments and no gap. This is PET-MAD's structure.", "Relaxed ScAu₂: space group I4/mmm, 3 atoms in the primitive cell, 18.42 Å³ per atom, 13.19 g/cm³", "{\"group\": \"I4/mmm\", \"cell\": {\"a\": 3.559, \"c\": 8.723}, \"sites\": [[\"Sc\", \"2a\", 0, 0, 0], [\"Au\", \"4e\", 0, 0, 0.3359]]}", "Neighbours: Sc has 10 Au (8 at 2.90 and 2 at 2.93 Å) and 4 Sc at 3.56 Å. Au has 5 Au (1 at 2.86 and 4 at 2.93 Å) and 5 Sc (4 at 2.90 and 1 at 2.93 Å).", "PET-MAD | r²SCAN | I4/mmm | 18.42 | −0.863 | −85", "PET-OMATPES | r²SCAN | I4/mmm | 18.37 | −0.870 | −89", "PET-OMat | PBE | I4/mmm | 18.70 | −0.836 | −88", "MACE-MPA-0 | PBE | I4/mmm | 18.83 | −0.818 | −85", "Each potential's energies are on its own scale. It relaxed the elements too, and the listed phases that were likeliest to compete: 3 compounds of other formulas. In PET-MAD the energy above these competing phases is −85 meV per atom, which is the height above the mixture.", "In each potential, the lowest mixture is 56% Sc₂Au₃ (from Alexandria, space group I4/mmm) and 44% ScAu₃ (structure by analogy, space group Pmmn), by atoms.", "Relaxing the crystal took 10 steps in PET-MAD, 9 steps in PET-OMATPES (from PET-MAD's result), 9 steps in PET-OMat and 7 steps in MACE-MPA-0."]}, "run_times": {"this_calculation": ["The learned potentials MACE-MPA-0, PET-MAD, PET-OMat and PET-OMATPES, relaxation in each, 8 runs: from 15 s (3 atoms) to 30 s (5 atoms) on 4 vCPUs (AMD EPYC), summing to 3.3 min."]}}